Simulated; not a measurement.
{"material": "amorphous SiO₂/largely crystalline HfO₂ with an oxide layer of 50% Ga and 50% Sc", "family": "dipole layers between amorphous silica and largely crystalline hafnia", "design": {"dopant": "Ga", "codopant": "Sc", "share": 50}, "added_cations_1e14_per_cm2": {"Ga": 3.63, "Sc": 3.63}, "method": "Learned potentials made this structure. NEP89 quenched the two films, and PET-MAD relaxed them, and then, with every mass set to 25 u, melted the middle of the stack at 5000 K, held it at 3200 K for 4.5 ps, cooled it to 1400 K in 9 ps and then to 100 K, and relaxed it. r²SCAN at 500 eV (PAW, Γ point, dipole correction) then relaxed it for up to 12 steps, towards 0.12 eV/Å. Atoms tagged 0 stayed where the potentials put them, and those tagged 2 moved as one body. The undoped stacks' and crystalline oxides' values were calculated beforehand in the DFT code, with the same PAW files. A threshold shift is the vacuum step of a blank, which is the same stack with a layer of HfO₂, less this stack's.", "check_against_measurements": "This method missed its check: for six elements, differences between mean shifts were 0.32 V off, where 0.25 was allowed and predicting no change gives 0.44. That supports a large change's direction, and not its size. The other quantities are unchecked. No measured shift was compared for Ga. Measured with Sc alone, in other stacks: −0.05 V for a whole film of its oxide, with fixed charge taken out (Adachi et al., ECS Transactions 11(4), 157, 2007).", "limits": "There is no silicon channel, gate metal or fixed charge, and the layer was put at the interface by hand. The potentials have no explicit long-range electrostatics. PET-MAD's energies favour large dipoles more than r²SCAN's do, so it probably exaggerates differences between layers. The slab's free faces can set its gap. The melt's height is fixed by an assumed volume for each oxide, which the added thickness mostly repeats.", "note": "This is one small glass. Its step scatters from glass to glass by 0.6 to 1.2 V, depending on the layer, so only the mean of many is a prediction. A state's shares are as the DFT code divides it among the atoms, and another division would give other shares.", "zero_of_the_shifts": "The blank only adds HfO₂ to HfO₂, which should shift nothing, yet its vacuum step lies 0.26 ± 0.05 V from that of the stack with no layer, for an unknown cause. So the zero of these shifts is unsure by about that much, and those from the blank were mostly more negative than the measured ones. This layer's mean shift is negative from the blank and positive from the stack with no layer, so the calculation doesn't show which way it moves a threshold.", "threshold_shift_of_all_cells_V": {"mean": -0.052, "standard_error": 0.061, "cells": 126, "mean_from_the_stack_with_no_layer": 0.207}, "r2SCAN": {"vacuum_step_hafnia_less_silica_eV": -0.542, "slab_gap_eV": 3.965, "highest_filled_state_shares": {"O": 0.95, "Si": 0.0, "Hf": 0.04, "Sc": 0.0, "Ga": 0.0}, "lowest_empty_state_shares": {"O": 0.53, "Si": 0.34, "Hf": 0.0, "Sc": 0.04, "Ga": 0.09}, "threshold_shift_V": -0.846, "largest_force_left_eV_per_angstrom": 0.107, "dopants": {"Ga": {"effective_coordination_number": 4.14, "oxygen_bond_angstrom": 1.878, "share_of_its_oxygens_on_Si": 0.56, "share_of_its_oxygens_on_Hf": 0.44}, "Sc": {"effective_coordination_number": 4.51, "oxygen_bond_angstrom": 2.034, "share_of_its_oxygens_on_Si": 0.44, "share_of_its_oxygens_on_Hf": 0.5}}, "Si_O_Si_bridges": 41, "oxygens_on_one_Si": 14, "O_O_bonds": 0}, "structure_from_the_learned_potentials": {"cell_angstrom": [10.5, 10.5, 29.0], "elements": "O O O Si O O Si Si O O O O O O Si O O Si Si O O O Si O O Si Si Si Si O O O Si Si O O O O O O O O O Si O Si O O O O O O Si Si Si O Si O Si O Si O O Si O Si Si O O O O O O O Hf O O O Hf O O O Hf O O O O Hf Hf Hf O Hf Hf Hf O Hf Hf O Hf O Hf Hf O O O Hf Hf O O O O O Hf O O O Hf O O O Hf Hf O Hf O Hf Hf O O O O O O O O O Hf O O O O O O O Sc O O O Ga Ga Ga O Sc Sc O O O O Ga O Sc O O O", "tags": "00101011101100111000011000001111010101111000110011001100011111110000110021212221121112122211212111211121221221111212221222212111111222112222121211111111111111111111", "positions_angstrom": [[1.993, 1.491, 9.042], [4.124, 2.274, 7.645], [3.647, 10.476, 14.018], [9.264, 4.665, 6.12], [8.781, 9.105, 10.242], [5.684, 2.677, 5.613], [5.576, 10.221, 9.5], [3.78, 1.835, 11.148], [0.023, 2.597, 11.402], [8.797, 4.752, 7.675], [0.838, 2.139, 13.782], [0.841, 5.981, 10.176], [2.145, 7.383, 8.105], [10.11, 0.345, 8.797], [7.1, 5.351, 11.07], [0.462, 7.63, 12.273], [3.646, 3.062, 10.053], [0.971, 0.713, 8.034], [4.201, 2.12, 6.039], [4.209, 0.537, 5.677], [8.827, 8.846, 6.13], [8.258, 9.858, 15.154], [8.634, 10.441, 9.373], [0.707, 1.694, 6.752], [6.186, 9.282, 6.11], [2.077, 8.446, 6.872], [9.853, 7.606, 6.44], [4.667, 9.713, 6.498], [4.694, 1.207, 13.884], [2.724, 8.026, 14.671], [8.298, 4.445, 11.733], [6.886, 4.773, 9.527], [0.854, 7.152, 9.07], [8.965, 3.009, 11.311], [7.365, 2.613, 7.744], [5.728, 5.413, 11.857], [4.688, 10.034, 8.086], [6.076, 8.768, 10.044], [4.839, 8.272, 13.055], [0.983, 8.58, 9.99], [4.582, 0.57, 10.442], [10.065, 7.369, 8.066], [2.804, 2.816, 5.466], [7.881, 3.848, 8.662], [7.121, 0.581, 10.133], [9.49, 9.903, 16.149], [1.689, 9.894, 7.477], [1.978, 3.761, 7.743], [2.796, 6.221, 11.972], [7.708, 6.859, 10.966], [3.549, 8.567, 6.197], [7.71, 10.076, 8.133], [3.402, 8.95, 13.501], [1.191, 6.202, 11.829], [2.926, 2.761, 8.612], [8.186, 3.61, 5.447], [1.425, 3.113, 6.358], [4.656, 2.117, 12.491], [0.852, 1.5, 12.306], [0.31, 10.438, 11.998], [7.452, 8.417, 10.91], [8.242, 1.922, 12.252], [10.312, 8.444, 16.113], [1.027, 8.997, 11.574], [9.304, 6.249, 5.704], [7.235, 2.443, 6.122], [7.643, 9.903, 6.523], [7.726, 0.898, 5.831], [8.743, 2.944, 9.702], [2.348, 1.446, 11.699], [0.268, 4.088, 5.787], [0.856, 7.983, 5.889], [8.27, 4.829, 23.5], [9.314, 8.359, 19.906], [1.726, 3.077, 23.124], [9.441, 3.104, 17.933], [8.268, 1.33, 23.496], [0.254, 10.078, 21.739], [9.641, 8.327, 22.025], [4.078, 2.896, 18.012], [7.828, 7.003, 14.922], [0.252, 3.079, 21.737], [5.307, 8.558, 18.023], [9.078, 9.81, 17.783], [9.425, 4.882, 19.784], [2.977, 10.084, 21.541], [4.069, 8.34, 19.852], [1.727, 10.078, 23.126], [1.727, 6.576, 23.12], [6.977, 6.577, 23.128], [4.019, 10.187, 17.964], [2.663, 3.073, 19.464], [4.393, 8.329, 22.022], [2.629, 10.002, 19.438], [3.021, 8.33, 23.492], [0.196, 1.404, 18.039], [8.01, 6.543, 19.407], [6.861, 1.316, 19.834], [6.974, 3.077, 23.125], [4.551, 4.907, 16.555], [8.085, 3.044, 19.438], [0.151, 4.821, 17.986], [0.578, 1.328, 23.552], [5.692, 8.231, 16.01], [3.021, 4.827, 23.491], [9.64, 1.328, 22.025], [7.926, 10.041, 19.436], [5.83, 8.331, 23.553], [5.503, 3.076, 21.734], [6.612, 2.973, 17.948], [9.389, 1.246, 19.753], [4.118, 1.313, 19.97], [5.409, 1.299, 18.425], [2.979, 6.579, 21.536], [1.493, 3.045, 17.539], [5.505, 6.579, 21.738], [4.388, 1.327, 22.025], [0.58, 4.83, 23.55], [9.482, 6.722, 17.9], [8.228, 10.078, 21.541], [6.976, 10.078, 23.125], [9.639, 4.828, 22.025], [8.271, 8.328, 23.498], [5.494, 4.607, 18.337], [0.58, 8.325, 23.551], [2.733, 6.575, 19.282], [3.056, 6.422, 15.821], [6.807, 8.25, 19.428], [1.574, 4.796, 19.541], [1.617, 1.4, 19.6], [6.935, 4.788, 19.789], [8.227, 6.578, 21.542], [0.255, 6.577, 21.731], [5.829, 4.828, 23.549], [6.662, 6.213, 17.723], [3.913, 7.091, 17.649], [4.392, 4.827, 22.02], [5.827, 1.327, 23.551], [2.974, 3.073, 21.538], [3.02, 1.329, 23.5], [4.128, 4.881, 19.803], [8.225, 3.081, 21.541], [1.508, 8.101, 19.503], [5.507, 10.079, 21.732], [6.149, 6.286, 15.719], [10.065, 5.119, 15.877], [4.509, 2.127, 15.173], [0.508, 5.08, 12.738], [7.156, 0.552, 12.187], [0.009, 8.447, 18.363], [9.384, 6.834, 15.89], [2.261, 4.664, 15.13], [3.318, 3.301, 16.143], [6.768, 8.926, 14.406], [7.396, 9.187, 12.343], [6.538, 10.241, 17.872], [1.671, 6.151, 17.423], [2.544, 9.121, 12.136], [4.453, 6.419, 12.663], [1.086, 10.02, 18.126], [0.535, 4.057, 14.336], [6.145, 0.453, 13.729], [10.308, 0.784, 16.158], [4.629, 6.041, 14.449]]}, "structure_after_r2SCAN": {"cell_angstrom": [10.5, 10.5, 29.0], "elements": "O O O Si O O Si Si O O O O O O Si O O Si Si O O O Si O O Si Si Si Si O O O Si Si O O O O O O O O O Si O Si O O O O O O Si Si Si O Si O Si O Si O O Si O Si Si O O O O O O O Hf O O O Hf O O O Hf O O O O Hf Hf Hf O Hf Hf Hf O Hf Hf O Hf O Hf Hf O O O Hf Hf O O O O O Hf O O O Hf O O O Hf Hf O Hf O Hf Hf O O O O O O O O O Hf O O O O O O O Sc O O O Ga Ga Ga O Sc Sc O O O O Ga O Sc O O O", "tags": "00101011101100111000011000001111010101111000110011001100011111110000110021212221121112122211212111211121221221111212221222212111111222112222121211111111111111111111", "positions_angstrom": [[1.993, 1.491, 9.042], [4.124, 2.274, 7.645], [3.604, 10.329, 13.993], [9.264, 4.665, 6.12], [8.797, 9.042, 10.188], [5.684, 2.677, 5.613], [5.598, 10.198, 9.492], [3.753, 1.769, 11.144], [-0.042, 2.476, 11.442], [8.797, 4.752, 7.675], [0.904, 1.977, 13.768], [0.782, 5.933, 10.109], [2.145, 7.383, 8.105], [10.11, 0.345, 8.797], [7.084, 5.309, 11.037], [0.418, 7.532, 12.236], [3.643, 3.023, 10.069], [0.971, 0.713, 8.034], [4.201, 2.12, 6.039], [4.209, 0.537, 5.677], [8.827, 8.846, 6.13], [8.221, 9.634, 14.948], [8.645, 10.408, 9.371], [0.707, 1.694, 6.752], [6.186, 9.282, 6.11], [2.077, 8.446, 6.872], [9.853, 7.606, 6.44], [4.667, 9.713, 6.498], [4.657, 1.055, 13.872], [2.654, 7.863, 14.562], [8.252, 4.4, 11.734], [6.853, 4.742, 9.501], [0.854, 7.152, 9.07], [8.921, 2.962, 11.318], [7.365, 2.613, 7.744], [5.704, 5.377, 11.795], [4.688, 10.034, 8.086], [6.088, 8.723, 9.983], [4.798, 8.146, 12.982], [0.966, 8.549, 9.983], [4.615, 0.543, 10.443], [10.065, 7.369, 8.066], [2.804, 2.816, 5.466], [7.881, 3.848, 8.662], [7.157, 0.532, 10.145], [9.454, 9.636, 15.937], [1.689, 9.894, 7.477], [1.978, 3.761, 7.743], [2.732, 6.126, 11.848], [7.714, 6.798, 10.892], [3.549, 8.567, 6.197], [7.71, 10.076, 8.133], [3.363, 8.818, 13.453], [1.128, 6.107, 11.754], [2.926, 2.761, 8.612], [8.186, 3.61, 5.447], [1.425, 3.113, 6.358], [4.548, 2.043, 12.54], [0.841, 1.372, 12.286], [0.261, 10.33, 11.998], [7.463, 8.354, 10.84], [8.15, 1.909, 12.266], [10.226, 8.156, 15.92], [0.992, 8.907, 11.572], [9.304, 6.249, 5.704], [7.235, 2.443, 6.122], [7.643, 9.903, 6.523], [7.726, 0.898, 5.831], [8.751, 2.95, 9.703], [2.302, 1.317, 11.605], [0.268, 4.088, 5.787], [0.856, 7.983, 5.889], [8.159, 4.534, 23.286], [9.215, 8.083, 19.685], [1.614, 2.782, 22.91], [9.341, 2.798, 17.726], [8.156, 1.035, 23.282], [0.143, 9.783, 21.525], [9.529, 8.032, 21.811], [3.967, 2.644, 17.837], [7.719, 6.759, 14.746], [0.141, 2.784, 21.523], [5.216, 8.278, 17.848], [9.016, 9.596, 17.567], [9.309, 4.598, 19.561], [2.866, 9.79, 21.327], [3.974, 8.057, 19.655], [1.615, 9.783, 22.912], [1.615, 6.281, 22.906], [6.866, 6.282, 22.914], [3.924, 9.9, 17.751], [2.546, 2.793, 19.271], [4.281, 8.034, 21.808], [2.547, 9.719, 19.229], [2.909, 8.034, 23.278], [0.092, 1.098, 17.835], [7.886, 6.26, 19.206], [6.742, 1.04, 19.599], [6.862, 2.782, 22.911], [4.396, 4.676, 16.397], [7.966, 2.75, 19.219], [0.035, 4.526, 17.803], [0.466, 1.033, 23.338], [5.611, 7.964, 15.846], [2.909, 4.532, 23.276], [9.529, 1.033, 21.811], [7.828, 9.773, 19.221], [5.718, 8.036, 23.338], [5.391, 2.781, 21.52], [6.51, 2.702, 17.722], [9.28, 0.954, 19.549], [4.014, 1.015, 19.743], [5.3, 1.021, 18.176], [2.868, 6.284, 21.322], [1.386, 2.782, 17.336], [5.394, 6.284, 21.524], [4.276, 1.032, 21.811], [0.468, 4.535, 23.336], [9.356, 6.45, 17.698], [8.117, 9.783, 21.327], [6.864, 9.783, 22.91], [9.527, 4.533, 21.811], [8.159, 8.033, 23.284], [5.385, 4.313, 18.145], [0.468, 8.03, 23.337], [2.616, 6.291, 19.093], [2.94, 6.214, 15.672], [6.716, 7.974, 19.242], [1.452, 4.507, 19.353], [1.507, 1.111, 19.376], [6.819, 4.494, 19.588], [8.116, 6.283, 21.328], [0.144, 6.282, 21.516], [5.717, 4.532, 23.335], [6.529, 5.947, 17.542], [3.773, 6.868, 17.461], [4.28, 4.532, 21.806], [5.715, 1.032, 23.337], [2.862, 2.778, 21.323], [2.908, 1.034, 23.286], [4.013, 4.604, 19.604], [8.113, 2.786, 21.326], [1.405, 7.814, 19.344], [5.395, 9.784, 21.518], [6.043, 6.02, 15.545], [9.925, 4.85, 15.7], [4.528, 1.889, 15.225], [0.434, 4.967, 12.619], [7.19, 0.447, 12.216], [-0.077, 8.154, 18.178], [9.269, 6.572, 15.715], [2.15, 4.464, 14.968], [3.164, 3.069, 15.993], [6.698, 8.688, 14.288], [7.395, 9.089, 12.28], [6.446, 9.953, 17.662], [1.54, 5.886, 17.255], [2.516, 9.024, 12.091], [4.37, 6.319, 12.557], [1.008, 9.708, 17.931], [0.442, 3.882, 14.189], [6.093, 0.303, 13.667], [10.318, 0.486, 15.931], [4.502, 5.843, 14.307]]}, "run_times": ["melt and quench of 2 cells with the learned potential PET-MAD, 64 runs (164 atoms): 2,582 to 6,351 s each on 4 vCPUs (AMD EPYC, Intel Xeon).", "r²SCAN relaxation, 127 runs (164 atoms): 113 to 1,102 s each on 16 vCPUs (AMD EPYC, Intel Xeon).", "HSE06 single point, 4 runs (164 atoms): 692 to 893 s each on 16 vCPUs (AMD EPYC, Intel Xeon)."]}